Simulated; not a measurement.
{"formula": "TaON", "space_group": "C2/m", "property": "point defect", "of": {"defect": "interstitial O"}, "method": {"name": "DD-RSH-CAM supercell at one k-point, with the atoms held where r²SCAN left them after a search in PBEsol, and corrected for its size", "program": "VASP 6.6.1, with our DFT code for the band gap and the permittivities, and pydefect 0.10.1 for the correction", "known_error": "This sort of defect wasn't checked systematically, but donors' levels deeper than 0.1 eV were 0.4 eV from measured ones on average, and anion vacancies' 0.2 eV."}, "notes": ["Charges from +2 to −2 were calculated, in a supercell of 72 atoms whose images lie 9.7 Å apart. There, at one mean-value k-point, away from Γ, VASP relaxed 22 defect structures with PBEsol, and then, with r²SCAN, the best at each charge that the defect held. A relaxation stops, often at its first step in the second functional, once it is predicted to gain under 4 meV more in the first or 8 meV in the second, and that gain is counted. One that runs out of steps may have up to 50 meV left. The size correction (after Kumagai and Oba) uses a static permittivity of 31 to 41 by axis.", "Only its likeliest places were calculated, so a lower one may have been missed. Only the nearest neighbours are listed, so longer bonds may be left out.", "The remaining notes are on the crystal's structure and ground state.", "A real form can lie above another if it is made at high pressure or temperature. DFT can also misrank two forms, as r²SCAN puts rutile above anatase, and hcp Co above bcc.", "The gap in r²SCAN is typically 20 to 30% too narrow, by our tests."], "caution": "Some of these results are doubtful; see the notes after them.", "structure": {"cell": {"a": 13.063, "b": 3.857, "c": 6.722, "beta": 107.68}, "sites": [["Ta", "4i", 0.1023, 0, 0.2078], ["Ta", "4i", 0.1885, 0, 0.8049], ["O", "4i", 0.1403, 0, 0.5065], ["O", "4i", 0.3649, 0, 0.7892], ["N", "4i", 0.0543, 0, 0.863], ["N", "4i", 0.2586, 0, 0.1476]], "relaxed_in": "r²SCAN", "starting_structure": "a measured one from the Crystallography Open Database"}, "values": {"host_band_gap_eV": 3.86, "stable_charges": [2, 0, -2], "transition_levels": [{"charges": "+2/0", "above_valence_band_eV": 2.03, "below_conduction_band_eV": 1.83}, {"charges": "0/-2", "above_valence_band_eV": 3.51, "below_conduction_band_eV": 0.35}]}, "ground_state": {"method": "r²SCAN", "program": "our DFT code", "energy_above_hull_meV_per_atom": 42, "magnetic_order": "none"}, "notes_on_the_results": {"notes": ["VASP then ran DD-RSH-CAM on five of the defect's structures and on the perfect cell, with the atoms held. Those are the states that were stable in r²SCAN or might become so, and the hybrid hasn't tested any other charge. The valence-band top is the perfect cell's highest level, moved by r²SCAN's step from its k-point to the true top, and the gap of 3.9 eV is DD-RSH-CAM's by our DFT code. These values leave out spin–orbit coupling, which hardly changes the ground state's gap. DD-RSH-CAM's share of exact exchange falls from 100% at short range to 15% at long range, which is the inverse of the crystal's electronic permittivity, and is half way between at 0.4 Å. Where a band edge is made of d levels whose shell isn't full, DD-RSH-CAM's gap can be far too wide: by 1 to 3 eV in the monoxides from MnO to NiO (Liu et al., 2020, J. Phys.: Condens. Matter 32, 015502). In our tests it is 0.7 eV too wide in TiO₂, whose shell is empty, and in LiCoO₂, whose cobalt has no moment, it is 6.5 eV where HSE06 gives 4.2.", "As the Fermi level rises through the gap, the defect's charge goes from +2 to 0, then −2. (+2/0) lies 2.03 eV above the valence-band top and 1.83 eV below the conduction-band bottom. It takes more than one electron at once (negative U), and there the charge +1 lies 0.21 eV higher. (0/−2) lies 3.51 eV above the valence-band top and 0.35 eV below the conduction-band bottom. It takes more than one electron at once (negative U), and there the charge −1 lies 1.62 eV higher.", "Counting from the valence-band top, the study from r²SCAN's energies, in HSE06's gap of 3.4 eV, has (+2/0) at 1.56 eV; (0/−2) at 3.02 eV. That puts (+2/0) 1.81 eV and (0/−2) 0.36 eV below HSE06's conduction-band bottom.", "At a charge of −2, it has 2 Ta at 1.95 to 2.09 Å and 1 N at 2.32 Å. At a charge of 0, it has 3 Ta at 1.95 to 2.29 Å, and one N atom has moved 2.7 Å away from it. At a charge of +2, it has 3 Ta at 1.98 to 2.22 Å, and one N atom has moved 3.0 Å away from it.", "At a charge of +2, DD-RSH-CAM leaves a force of 1.2 eV/Å, net of any in the perfect cell, on an atom, so that state might gain up to some tenths of an eV by relaxing.", "At charges of 0 and −2, eight of the structures began with this O exchanged with a nearby N, or sharing its site. Low-lying results were relaxed at neighbouring charges too. The promising ones were relaxed with r²SCAN too, and were to count only where they lay over 0.05 eV below the best other structure. In VASP's runs with r²SCAN, those led to a lower structure than the rest of the search did, by 1.18 eV at 0. Only those structures led to a state that holds a charge of +2 or +1. At +2, +1 and 0 this O has taken the place of one N, and lies 0.02 to 0.13 Å from that site. So the defect is there really O on N's site, with an interstitial N 2.68 to 2.85 Å away. At +2 that N has 1 N at 1.25 Å. At +1 that N is bonded to one of the host's N, at 1.36 Å. At 0 that N is bonded to one of the host's N, at 1.49 Å. No barrier between the forms was calculated, so a higher one may persist, with other levels. Not every stable charge has that form, and a level between two forms holds only in equilibrium, since the atoms have to change places. Once this O has the site of one N, and that atom lies about 3.2 Å away or more, the two are taken as separate defects, and aren't counted here. Those may together cost less.", "The remaining notes are on the crystal's structure and ground state.", "The crystal lies 42 meV per atom above another structure of this formula, a measured one (COD 1525454) in space group P2_1/c."]}, "run_times": {"this_property": ["Our DFT code, r²SCAN DFPT permittivity and Born charges with their ground state (12 atoms, 96 k-points, further k-points of its own for the field's response): 14 s on 16 vCPUs (AMD EPYC).", "Our DFT code, RPA@r²SCAN dielectric matrix at one q-point with its ground state (12 atoms, 4 k-points, 673 empty bands, 150 eV screening cutoff): 12 s on 16 vCPUs (AMD EPYC).", "Our DFT code, DD-RSH-CAM single point (12 atoms, 72 k-points): 47 s on 16 vCPUs (AMD EPYC).", "Our DFT code, DD-RSH-CAM's screened stand-in single point with band energies (12 atoms, 72 k-points, bands at 7 k-points): 1.8 min on 16 vCPUs (AMD EPYC).", "Our DFT code, r²SCAN single point (12 atoms, 72 k-points): 8 s on 4 vCPUs (AMD EPYC).", "Our DFT code, HSE06 single point with band energies (12 atoms, 72 k-points, bands at 7 k-points): 78 s on 16 vCPUs (AMD EPYC).", "Our DFT code, r²SCAN single point with band energies (12 atoms, 135 k-points, bands at 4 k-points): 10 s on 4 vCPUs (AMD EPYC).", "Our DFT code, r²SCAN DFPT Γ-point phonons, permittivity and Born charges with their ground state (12 atoms, 96 k-points, further k-points of its own for the field's response): 35 s on 16 vCPUs (AMD EPYC).", "pydefect, finite-size charge corrections, 18 runs: 2 to 4 s each on 4 vCPUs, summing to 57 s.", "Its runs, timed or not, include those on the perfect crystal, and the semilocal search for the defect's structures."]}}